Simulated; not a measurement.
{"fragment": "CH2CHCHC", "formula": "C4H4", "face": "Ir(211)", "about": "Part of a network of reactions for the thermal atomic layer deposition of Ir on itself. The slab was cut from the crystal at rev-vdW-DF2's lattice (a = 3.859 Å), and is 8.5 Å thick, with its lowest 50% of atoms held. It has (111) terraces three atoms wide, between (100) steps. In rev-vdW-DF2's tests of this slab with Cl, CO and an adatom, a finer k-mesh than the energies' moved an energy of adsorption by up to 0.008 eV (0.4%), a wider cell (where the site was the same) by 0.009 eV (0.5%), and more held layers by 0.02 eV (1.2%), where the percentages are of those energies' mean size.", "method": "Plane-wave PAW DFT. rev-vdW-DF2 made the structures and vibrations, from starts that learned potentials proposed, and r²SCAN+rVV10, optB88-vdW and RPBE are single points on those structures. optB88-vdW is close kin to rev-vdW-DF2, so their agreement shows little, and RPBE has no dispersion, so it binds large fragments too weakly. A star marks what is adsorbed. Each fragment is alone in its cell on a clean face, where a film that grows is crowded and rough. Energies are electronic, with no zero-point energy unless they say so. The slab is Ir72, with its lowest 36 atoms held, in a cell of 1.09 nm² by 25 Å, with a dipole correction. Its k-mesh is 2×2 shifted for structures and 3×3 shifted for energies, which are extrapolated from a Gaussian smearing of 0.2 eV. Each energy had a search for lower electronic states. rev-vdW-DF2's also tested for a magnet, and the other methods have spin only where it found one. Free molecules and solids were relaxed in rev-vdW-DF2 too, in cells and meshes of their own, and each method has one cutoff for them and the slab. Atoms count as bonded within 1.22 times the sum of their covalent radii plus 0.1 Å, and hollows of different stacking aren't told apart. Wavenumbers are with the slab held still, so by the reduced mass the stretch of a bond to one of its atoms is too low, by up to about half where that atom is much the lighter.", "search": "The learned potential PET-MAD relaxed 112 starts, which were made by docking it at random sites. It then tried 64 changes to the lowest. Another learned potential relaxed 144 more starts. DFT relaxed 5 of the proposed structures.", "known_errors": ["Against 9 binding energies of H, O and small molecules on Ru, Rh and Ir, derived from measurements, the mean absolute error was 0.33 eV (29% of the mean size) in rev-vdW-DF2, 0.49 (43%) in r²SCAN+rVV10, 0.33 (29%) in optB88-vdW and 0.29 (25%) in RPBE. In rev-vdW-DF2, all of them were too strong. RPBE's error is mostly that of NH₃ and two alkanes, which it binds too weakly or not at all. In rev-vdW-DF2, 7 differences between them of over 0.2 eV (0.61 on average) were 25% off, and 100% had the right sign. So rev-vdW-DF2 missed our pass mark (0.2 eV and 25%, with differences under 50% off and 85% right in sign). Trends between faces are barely tested. No measured case had a halogen, a precursor or a large ligand, or was on Mo or a compound.", "A random 75 early fragments were searched again, about three times as hard and from another seed. In rev-vdW-DF2 that found a state over 0.1 eV lower (3% of a mean formation energy) in 6 of them, by at most 0.8 eV. The larger ones among them had had about 50 to 65 starts on PET-MAD, where later ones have 112."], "first_starts_that_became_something_else_on_PET-MAD": {"CH2CHCC* + H*": 1, "CHCHCHC* + H*": 1}, "formation_energy_eV": {"reaction": "4 CH4(g) → CH2CHCHC* + 6 H2(g)", "rev-vdW-DF2": 2.58, "r²SCAN+rVV10": 2.76, "optB88-vdW": 2.74, "RPBE": 4.12, "range": "1.54 eV, 50% of their mean size (0.18 eV without RPBE)", "signs": "agree"}, "in_rev-vdW-DF2": {"bonded": "C to 3 Ir; C to 1 Ir (×2); C to 2 Ir", "bonds_to_the_slab_Å": {"C1–Ir(s)": [2.0, 2.05, 2.07], "C2–Ir(s)": [2.28], "C4–Ir(s)": [2.44, 2.47], "C6–Ir(s)": [2.09]}, "own_bonds_Å": {"C1–C2": 1.46, "C2–H3": 1.1, "C2–C4": 1.44, "C4–H5": 1.1, "C4–C6": 1.46, "C6–H7": 1.1, "C6–H8": 1.09}, "bader_charge_e": -0.39, "bader_charges_e": {"C1": -0.37, "C2": -0.06, "H3": 0.08, "C4": -0.1, "H5": 0.06, "C6": -0.11, "H7": 0.06, "H8": 0.05}, "work_function_eV": {"clean": 5.53, "with_it": 4.86}, "d_band_centre_of_the_bonded_atoms_when_clean_eV": -2.1, "largest_move_of_a_slab_atom_Å": 0.14, "wavenumbers_cm-1": "88 173 260 314 420 441 487 530 674 745 807 841 915 979 1044 1104 1167 1307 1355 1412 2991 3024 3036 3068", "poses_and_their_eV_above_it_on_the_structures_mesh": [["C to 3 Ir; C to 1 Ir (×2); C to 2 Ir", 0.0], ["C to 3 Ir; C to 1 Ir (×3)", 0.08], ["C to 3 Ir; C to 1 Ir (×3)", 0.23], ["C to 3 Ir; C to 1 Ir (×3)", 0.31], ["C to 3 Ir; C to 1 Ir", 0.64]], "structure_Å": "C1 0.00 0.00 0.16; C2 -0.96 -0.25 1.23; H3 -1.37 0.63 1.73; C4 -1.06 -1.53 1.89; H5 -1.87 -1.65 2.62; C6 0.05 -2.47 1.96; H7 1.06 -2.04 1.90; H8 -0.05 -3.26 2.71; Ir(s) 0.90 -1.23 -1.21; Ir(s) -1.25 0.54 -1.40; Ir(s) 1.24 1.39 -0.59; Ir(s) -2.66 -1.24 0.07; Ir(s) -0.56 -3.12 0.07"}, "run_times": ["a search for a fragment's poses with the learned potential PET-MAD (80 atoms): 734 s on 16 vCPUs (Intel Xeon).", "relaxations with a learned potential, and not DFT (80 atoms): 26 s on one shared H100.", "rev-vdW-DF2 relaxation of a slab, 6 runs (72 to 80 atoms): 37 to 317 s each on 16 vCPUs (AMD EPYC, Intel Xeon).", "rev-vdW-DF2 single point on a slab, with a search for lower electronic states, 4 runs (72 to 80 atoms): 23 to 1,442 s each on 16 vCPUs (AMD EPYC, Intel Xeon).", "r²SCAN+rVV10 single point on a slab, with a search for lower electronic states, 2 runs (72 to 80 atoms): 120 to 482 s each on 16 vCPUs (AMD EPYC, Intel Xeon).", "optB88-vdW single point on a slab, with a search for lower electronic states, 2 runs (72 to 80 atoms): 48 to 96 s each on 16 vCPUs (AMD EPYC, Intel Xeon).", "RPBE single point on a slab, with a search for lower electronic states, 2 runs (72 to 80 atoms): 37 to 92 s each on 16 vCPUs (AMD EPYC, Intel Xeon).", "rev-vdW-DF2 force constants of an adsorbate by finite differences in the DFT code, 2 runs (80 atoms): 415 to 451 s each on 16 vCPUs (AMD EPYC)."]}